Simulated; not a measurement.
{"formula": "V3O2F6", "space_group": "P-1", "property": "refractive index and optical absorption", "method": {"name": "r²SCAN+U by independent particles, moved to HSE06's gap, without excitons, local fields, phonons or spin–orbit coupling", "program": "dft", "known_error": "We have no test on magnets, and in our tests on 54 other crystals with direct gaps over 1.2 eV, it missed the refractive index measured below the gap by 3% on average."}, "notes": ["HSE06 can hold up moments and open a false gap in a compound that is really a metal, as many with one d electron or a mixed valence are.", "The onsets share the error of HSE06's gap. In our tests on seven magnetic oxides of Ti or V, HSE06's gap was 0.9 to 2.2 eV wider than the measured one.", "Coordinates of k are in the reciprocal axes of the conventional cell.", "The remaining notes are on the crystal's structure and ground state.", "In our tests on five chlorides and bromides, the gap in r²SCAN with a U was up to 1.5 eV too narrow. We have tested no fluoride, whose gap may be several eV too narrow.", "r²SCAN+U can choose the wrong magnetic order, or give one to a crystal that really has none."], "caution": "Some of these results are doubtful; see the notes after them.", "values": {"refractive_index_at_long_wavelengths": 1.99, "electronic_permittivity": 3.96, "refractive_index_at_589_nm": 2.31, "refractive_index_at_589_nm_by_polarisation": {"at 38° from c": 2.02, "at 31° from b": 2.18, "at 33° from a": 2.68}, "birefringence_at_long_wavelengths": 0.272, "birefringence_at_589_nm": 0.664, "abbe_number": null, "onset_of_direct_absorption_at_1_per_μm_eV": 2.25, "onset_above_band_gap_eV": 0.1, "onset_of_direct_absorption_at_10_per_μm_eV": 2.39, "direct_absorption_at_589_nm_per_μm": 0, "efficiency_of_an_ideal_solar_cell_0.5_μm_thick_by_direct_absorption_percent": 16.3}, "structure": {"cell": {"a": 4.663, "b": 5.412, "c": 10.187, "alpha": 83.27, "beta": 89.55, "gamma": 90.01}, "sites": [["V", "1a", 0, 0, 0], ["V", "1f", 0.5, 0, 0.5], ["V", "2i", 0.0152, 0.762, 0.743], ["V", "2i", 0.4748, 0.7724, 0.247], ["O", "2i", 0.1988, 0.96, 0.1773], ["O", "2i", 0.3162, 0.979, 0.6761], ["F", "2i", 0.1616, 0.7223, 0.9237], ["F", "2i", 0.1836, 0.2006, 0.4239], ["F", "2i", 0.2274, 0.4676, 0.6974], ["F", "2i", 0.2902, 0.4695, 0.194], ["F", "2i", 0.312, 0.1951, 0.9217], ["F", "2i", 0.323, 0.7146, 0.421]], "relaxed_in": "r²SCAN+U (U = 1 eV on V)", "starting_structure": "a calculated one from the Materials Project"}, "ground_state": {"method": "r²SCAN+U", "program": "dft", "energy_above_hull_meV_per_atom": 25, "magnetic_order": "ferromagnetic"}, "notes_on_the_results": {"notes": ["Every transition is moved up by 1.34 eV, which makes the least direct gap 2.25 eV, as in HSE06. The band gap in HSE06 is 2.15 eV, and without phonons nothing is absorbed between the two.", "The transition across r²SCAN+U's least direct gap, at a point near k = (−0.42, 0.39, 0.12), is weak: its Kane energy 2|p|²/m is 0.01 eV, as a mean over polarisations. No transition at that point up to 3.0 eV higher has a mean Kane energy of 1 eV.", "Some polarisation reaches 1 per μm at 2.25 eV, and at 2.41 eV all of them do, a spread of 0.16 eV. The first polarisation lies at 36° from a and the last at 35° from c, 89° apart.", "Up to 9 eV, the mean ε₂, smoothed, has peaks of 3.6 at 2.6 eV, 1.7 at 5.1 eV and 2.3 at 6.1 eV.", "The mean index rises by 0.2477 from 656 to 486 nm, for an Abbe number of 5.3, which doesn't count, since the crystal absorbs at or near those wavelengths.", "Sunlight (AM1.5G) offers 11.5 mA/cm² above the band gap of 2.15 eV, of which a film 500 nm thick on a mirror, with no reflection at its front, absorbs 9.6 by direct transitions. With only the radiative loss of a perfect absorber with that gap, a film's efficiency would be 16.3%. That is as uncertain as the absorption near the edge.", "The shift exceeds the gap that it corrects, so the strength of the absorption near the edge is uncertain. Where that absorption is strong, the index is uncertain too, even at long wavelengths. In a magnet one shift for all transitions is crude, and those within an ion's own shell, which colour many such crystals, are missing."]}, "run_times": {"this_property": ["HSE06 single point with band energies (22 atoms, 32 k-points, bands at 8 k-points, spin-polarised): 2.5 min on 16 vCPUs (AMD EPYC).", "r²SCAN+U single point with independent-particle optics, 2 runs (22 atoms, 192 k-points, spin-polarised): 2.1 min (1 k-point for the optics, 58 empty bands) and 18 min (89 empty bands) on 16 vCPUs (AMD EPYC).", "Together these used 5.9 vCPU-hours."]}}